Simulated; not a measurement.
{"formula": "La4FeSb2S10", "space_group": "Pbcm", "property": "a calculation that gave no result", "of": "relaxed structure and ground state", "method": {"name": "rev-vdW-DF2", "program": "VASP 6.6.1", "in_general": "The crystal is relaxed with density functional theory in VASP, a plane-wave PAW code, using rev-vdW-DF2, a nonlocal van der Waals functional, with spin. DFT starts from a learned potential's guess (PET-MAD or PET-OMat) where that lies near the starting structure, and from the starting structure too where the guess goes far. A few collinear magnetic orders are tried wherever a moment survives, and the relaxation keeps the starting symmetry unless such an order lowers it. All this is at 0 K, for perfectly ordered crystals, without zero-point energy, spin–orbit coupling or a Hubbard U. VASP gives the energies, forces and stresses, and our own optimiser moves the atoms and the cell, with the stress corrected for the finite cutoff."}, "notes": ["Its times may leave out other runs that it had begun."], "structure": {"relaxed_in": null, "starting_structure": "a measured one from the Crystallography Open Database", "before_relaxation": {"space_group": "Pbcm", "cell": {"a": 15.066, "b": 7.59, "c": 13.341}, "sites": [["La", "4c", 0.1226, 0.25, 0], ["La", "4c", 0.627, 0.25, 0], ["La", "4d", 0.1897, 0.6206, 0.25], ["La", "4d", 0.4372, 0.377, 0.25], ["Fe", "4c", 0.3756, 0.25, 0], ["Sb", "4d", 0.0354, 0.9549, 0.25], ["Sb", "4d", 0.2842, 0.0488, 0.25], ["S", "4d", 0.125, 0.2397, 0.25], ["S", "4d", 0.3734, 0.7597, 0.25], ["S", "8e", 0.0436, 0.5775, 0.1047], ["S", "8e", 0.2082, 0.5843, 0.6052], ["S", "8e", 0.2897, 0.0763, 0.6024], ["S", "8e", 0.4647, 0.0863, 0.1049]]}}, "notes_on_the_results": {"notes": ["It was stopped before it finished."]}, "run_times": {"this_calculation": ["The learned potential PET-OMat, first guess at the structure, which DFT may not use (68 atoms): 11 s on 4 vCPUs (AMD EPYC).", "VASP, rev-vdW-DF2 single point (68 atoms, 4 k-points, spin-polarised, light settings): 51 min on 32 vCPUs (AMD EPYC).", "The learned potential PET-OMat, finite-difference Hessian to precondition DFT's relaxation, 2 runs (68 atoms): 14 to 29 s each on 4 vCPUs.", "VASP, rev-vdW-DF2 relaxation (68 atoms, 12 k-points, spin-polarised, 5 steps): 7.1 h on 32 vCPUs (Intel Xeon).", "VASP, rev-vdW-DF2 relaxation, unfinished (68 atoms, 16 k-points, spin-polarised): 5.0 h on 32 vCPUs (Intel Xeon).", "Together these used 414 vCPU-hours."]}}